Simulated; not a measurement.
{"material": "amorphous SiO₂/largely crystalline HfO₂ with an oxide layer of 50% Ce and 50% Po", "family": "dipole layers between amorphous silica and largely crystalline hafnia", "design": {"dopant": "Ce", "codopant": "Po", "share": 50}, "added_cations_1e14_per_cm2": {"Ce": 3.63, "Po": 3.63}, "method": "Learned potentials made this structure. NEP89 quenched the two films, and PET-MAD relaxed them, and then, with every mass set to 25 u, melted the middle of the stack at 5000 K, held it at 3200 K for 4.5 ps, cooled it to 1400 K in 9 ps and then to 100 K, and relaxed it. r²SCAN at 500 eV (PAW, Γ point, dipole correction) then relaxed it for up to 12 steps, towards 0.12 eV/Å. Atoms tagged 0 stayed where the potentials put them, and those tagged 2 moved as one body. The undoped stacks' and crystalline oxides' values were calculated beforehand in the DFT code, with the same PAW files. A threshold shift is the vacuum step of a blank, which is the same stack with a layer of HfO₂, less this stack's.", "check_against_measurements": "This method missed its check: for six elements, differences between mean shifts were 0.32 V off, where 0.25 was allowed and predicting no change gives 0.44. That supports a large change's direction, and not its size. The other quantities are unchecked. No measured shift was compared for Ce. No measured shift was compared for Po.", "limits": "There is no silicon channel, gate metal or fixed charge, and the layer was put at the interface by hand. The potentials have no explicit long-range electrostatics. PET-MAD's energies favour large dipoles more than r²SCAN's do, so it probably exaggerates differences between layers. The slab's free faces can set its gap. The melt's height is fixed by an assumed volume for each oxide, which the added thickness mostly repeats.", "note": "This is one small glass. Its step scatters from glass to glass by 0.6 to 1.2 V, depending on the layer, so only the mean of many is a prediction. A state's shares are as the DFT code divides it among the atoms, and another division would give other shares.", "zero_of_the_shifts": "The blank only adds HfO₂ to HfO₂, which should shift nothing, yet its vacuum step lies 0.26 ± 0.05 V from that of the stack with no layer, for an unknown cause. So the zero of these shifts is unsure by about that much, and those from the blank were mostly more negative than the measured ones.", "threshold_shift_of_all_cells_V": {"mean": -0.741, "standard_error": 0.06, "cells": 122, "mean_from_the_stack_with_no_layer": -0.474}, "r2SCAN": {"vacuum_step_hafnia_less_silica_eV": -1.061, "slab_gap_eV": 1.21, "highest_filled_state_shares": {"Si": 0.0, "O": 0.94, "Hf": 0.06, "Po": 0.0, "Ce": 0.0}, "lowest_empty_state_shares": {"Si": 0.0, "O": 0.04, "Hf": 0.0, "Po": 0.0, "Ce": 0.95}, "threshold_shift_V": -0.099, "largest_force_left_eV_per_angstrom": 0.263, "dopants": {"Ce": {"effective_coordination_number": 5.49, "oxygen_bond_angstrom": 2.258, "share_of_its_oxygens_on_Si": 0.41, "share_of_its_oxygens_on_Hf": 0.64}, "Po": {"effective_coordination_number": 3.6, "oxygen_bond_angstrom": 2.061, "share_of_its_oxygens_on_Si": 0.31, "share_of_its_oxygens_on_Hf": 0.54}}, "Si_O_Si_bridges": 39, "oxygens_on_one_Si": 18, "O_O_bonds": 0}, "structure_from_the_learned_potentials": {"cell_angstrom": [10.5, 10.5, 30.0], "elements": "Si Si O O Si O Si O Si Si O O O O O O Si O O Si O O Si O O O O O Si O O O O Si O O Si Si O O Si O Si Si O O Si Si O O O O O O Si O O O O O O O Si O O Si O Si Si O O Si O O O O O O Hf O Hf O O O Hf O O O O O O O Hf O O Hf O O O Hf O Hf Hf Hf Hf O Hf O Hf Hf O Hf O O O O O Hf O O Hf Hf O O Hf Hf O O O O O O O O O Hf Hf O O O Hf O Hf Hf O O O O O Po Po O Ce Po Ce Ce O O O O O O O Ce O O O Po", "tags": "010100001110000111011110010011111110011000011100010101100011100111101110222111122111211111221222111121221221211221212112212121111211122211211112111111111111111111111111", "positions_angstrom": [[4.026, 0.804, 6.183], [2.47, 2.913, 18.9], [7.85, 9.579, 5.337], [7.702, 6.168, 10.241], [6.425, 9.243, 6.094], [7.815, 1.216, 8.55], [9.622, 6.257, 6.012], [5.628, 2.714, 8.83], [5.56, 9.125, 10.515], [2.661, 2.082, 13.813], [8.81, 4.242, 11.794], [0.784, 2.546, 5.492], [5.471, 4.987, 5.543], [0.204, 5.222, 5.311], [9.85, 6.064, 7.63], [5.845, 7.86, 9.508], [6.538, 1.569, 9.561], [3.997, 8.967, 10.885], [6.724, 6.075, 7.604], [6.438, 6.391, 9.196], [10.081, 4.398, 9.549], [2.095, 1.81, 9.544], [10.28, 4.359, 11.147], [9.876, 7.841, 5.665], [8.093, 5.905, 5.502], [5.753, 0.15, 9.876], [2.8, 4.302, 5.431], [1.184, 4.244, 7.504], [7.718, 5.47, 11.767], [0.943, 3.251, 11.401], [0.392, 5.771, 11.672], [5.247, 3.656, 14.603], [7.682, 7.376, 16.252], [4.644, 3.985, 9.127], [5.404, 5.263, 9.708], [3.598, 0.368, 7.716], [8.024, 10.09, 8.46], [1.718, 6.44, 10.981], [3.092, 6.09, 11.671], [4.524, 2.376, 6.027], [1.084, 0.961, 5.795], [5.212, 10.276, 5.71], [9.383, 9.387, 5.906], [0.897, 10.195, 13.267], [3.75, 1.45, 14.808], [1.985, 2.899, 17.341], [1.238, 4.073, 5.892], [2.177, 0.593, 8.505], [4.113, 4.438, 7.684], [0.743, 0.796, 18.341], [6.049, 7.687, 5.696], [1.969, 9.825, 9.471], [2.629, 0.649, 5.314], [8.382, 9.433, 9.893], [2.368, 2.69, 10.856], [6.734, 9.429, 7.696], [9.28, 9.691, 7.512], [1.032, 0.646, 7.383], [7.055, 2.165, 10.988], [3.502, 3.7, 10.252], [1.392, 8.019, 11.112], [10.432, 10.447, 5.213], [4.257, 4.004, 6.126], [0.74, 8.973, 14.299], [8.94, 2.023, 13.723], [2.422, 9.261, 10.914], [4.329, 6.122, 14.307], [0.467, 5.274, 8.524], [9.1, 1.901, 15.352], [8.297, 6.68, 12.674], [2.306, 3.618, 14.225], [6.55, 6.152, 6.009], [5.385, 9.823, 23.975], [7.851, 8.404, 22.632], [2.836, 9.947, 24.088], [3.626, 8.319, 18.253], [1.316, 1.11, 14.089], [0.086, 1.318, 22.052], [2.473, 9.985, 18.672], [10.358, 9.974, 24.131], [9.687, 1.4, 23.778], [8.994, 8.425, 18.231], [0.086, 8.258, 22.081], [6.085, 3.049, 20.037], [9.454, 4.737, 23.645], [8.258, 9.099, 14.036], [4.011, 9.964, 20.127], [9.15, 6.648, 20.124], [3.296, 1.506, 19.067], [0.132, 4.776, 21.975], [2.947, 6.604, 24.016], [7.875, 4.552, 22.461], [5.116, 1.223, 19.966], [0.45, 3.063, 23.925], [8.32, 6.43, 24.106], [6.607, 10.008, 22.405], [9.092, 10.038, 20.22], [6.151, 1.25, 13.644], [5.315, 4.955, 22.032], [2.363, 6.676, 18.43], [5.415, 1.348, 22.169], [4.976, 8.215, 19.838], [4.09, 8.286, 23.526], [1.78, 3.059, 22.399], [1.127, 1.226, 16.421], [2.603, 8.313, 22.112], [1.492, 10.01, 22.482], [1.217, 6.616, 20.307], [4.142, 1.1, 23.779], [10.159, 1.302, 19.914], [6.145, 0.987, 18.284], [9.512, 8.079, 23.683], [0.26, 6.49, 23.987], [5.312, 8.327, 21.906], [2.68, 4.851, 22.171], [8.711, 1.257, 18.393], [5.668, 1.79, 24.787], [5.16, 4.918, 20.002], [9.224, 3.118, 20.013], [8.538, 3.01, 24.487], [6.816, 6.378, 22.588], [10.225, 4.898, 19.804], [7.926, 0.92, 23.057], [8.78, 4.98, 18.233], [4.21, 4.987, 23.68], [5.615, 1.67, 15.555], [6.576, 6.582, 20.448], [2.157, 10.134, 12.239], [6.538, 10.196, 20.404], [3.366, 3.064, 23.849], [1.199, 10.016, 20.456], [9.778, 0.493, 15.86], [1.32, 2.914, 20.131], [5.438, 6.816, 23.962], [2.62, 1.195, 22.257], [1.573, 6.514, 22.418], [7.657, 10.05, 18.667], [3.507, 4.027, 19.374], [5.898, 4.343, 24.466], [3.379, 5.37, 16.967], [10.318, 8.364, 19.921], [1.58, 6.092, 9.366], [7.724, 6.716, 18.605], [6.727, 2.857, 23.547], [1.51, 6.938, 16.444], [6.527, 9.017, 11.819], [2.494, 10.402, 16.736], [6.429, 8.363, 18.487], [10.266, 2.938, 15.852], [7.72, 0.899, 12.532], [4.322, 4.736, 12.884], [10.08, 10.24, 12.319], [7.509, 3.081, 18.247], [6.576, 8.49, 14.969], [1.164, 4.812, 15.94], [10.203, 7.966, 15.891], [7.653, 2.266, 15.994], [3.905, 6.512, 19.901], [5.439, 3.162, 17.004], [3.062, 2.097, 12.207], [10.064, 6.028, 15.237], [6.375, 10.196, 16.022], [1.102, 8.389, 18.412], [8.808, 8.483, 11.766], [6.298, 5.019, 12.311], [6.225, 5.282, 18.302], [0.964, 5.102, 18.253], [5.196, 5.095, 16.124]]}, "structure_after_r2SCAN": {"cell_angstrom": [10.5, 10.5, 30.0], "elements": "Si Si O O Si O Si O Si Si O O O O O O Si O O Si O O Si O O O O O Si O O O O Si O O Si Si O O Si O Si Si O O Si Si O O O O O O Si O O O O O O O Si O O Si O Si Si O O Si O O O O O O Hf O Hf O O O Hf O O O O O O O Hf O O Hf O O O Hf O Hf Hf Hf Hf O Hf O Hf Hf O Hf O O O O O Hf O O Hf Hf O O Hf Hf O O O O O O O O O Hf Hf O O O Hf O Hf Hf O O O O O Po Po O Ce Po Ce Ce O O O O O O O Ce O O O Po", "tags": "010100001110000111011110010011111110011000011100010101100011100111101110222111122111211111221222111121221221211221212112212121111211122211211112111111111111111111111111", "positions_angstrom": [[4.026, 0.804, 6.183], [1.891, 3.353, 18.634], [7.85, 9.579, 5.337], [7.776, 6.147, 10.121], [6.425, 9.243, 6.094], [7.815, 1.216, 8.55], [9.622, 6.257, 6.012], [5.628, 2.714, 8.83], [5.558, 9.136, 10.572], [2.493, 2.46, 13.834], [8.961, 4.334, 11.795], [0.784, 2.546, 5.492], [5.471, 4.987, 5.543], [0.204, 5.222, 5.311], [9.85, 6.064, 7.63], [5.815, 7.843, 9.582], [6.537, 1.58, 9.548], [3.976, 9.138, 10.958], [6.724, 6.075, 7.604], [6.453, 6.396, 9.193], [10.17, 4.393, 9.587], [2.235, 1.741, 9.605], [10.44, 4.324, 11.171], [9.876, 7.841, 5.665], [8.093, 5.905, 5.502], [5.791, 0.159, 9.917], [2.8, 4.302, 5.431], [1.184, 4.244, 7.504], [7.966, 5.623, 11.674], [0.945, 3.073, 11.378], [0.76, 5.618, 11.71], [4.909, 3.852, 14.449], [6.727, 7.356, 16.128], [4.658, 3.988, 9.116], [5.453, 5.233, 9.743], [3.598, 0.368, 7.716], [8.024, 10.09, 8.46], [1.85, 6.509, 10.89], [3.345, 6.284, 11.344], [4.524, 2.376, 6.027], [1.084, 0.961, 5.795], [5.212, 10.276, 5.71], [9.383, 9.387, 5.906], [0.665, 10.67, 12.937], [3.312, 1.772, 15.05], [1.474, 3.391, 17.067], [1.238, 4.073, 5.892], [2.177, 0.593, 8.505], [4.113, 4.438, 7.684], [0.192, 1.332, 18.05], [6.049, 7.687, 5.696], [1.954, 9.751, 9.368], [2.629, 0.649, 5.314], [8.339, 9.457, 9.908], [2.442, 2.673, 10.888], [6.734, 9.429, 7.696], [9.28, 9.691, 7.512], [1.032, 0.646, 7.383], [6.919, 2.288, 10.978], [3.494, 3.729, 10.225], [1.446, 8.061, 11.185], [10.432, 10.447, 5.213], [4.257, 4.004, 6.126], [0.361, 9.314, 13.752], [8.353, 2.514, 13.559], [2.386, 9.352, 10.865], [4.394, 6.47, 13.954], [0.467, 5.274, 8.524], [8.633, 2.419, 15.16], [8.774, 6.828, 12.402], [1.98, 3.941, 14.179], [6.55, 6.152, 6.009], [4.729, 10.259, 23.697], [7.194, 8.839, 22.355], [2.179, 10.382, 23.81], [3.03, 8.802, 18.034], [1.103, 1.476, 13.863], [-0.572, 1.74, 21.765], [1.822, 10.41, 18.451], [9.702, 10.41, 23.854], [9.03, 1.836, 23.501], [8.399, 8.824, 17.843], [-0.574, 8.681, 21.79], [5.488, 3.443, 19.795], [8.798, 5.173, 23.368], [8.107, 9.175, 14.152], [3.363, 10.418, 19.897], [8.562, 7.062, 19.828], [2.692, 1.921, 18.739], [-0.517, 5.213, 21.689], [2.29, 7.04, 23.738], [7.219, 4.988, 22.184], [4.511, 1.638, 19.667], [-0.206, 3.499, 23.647], [7.663, 6.865, 23.828], [5.95, 10.444, 22.128], [8.479, 10.412, 19.886], [5.77, 1.207, 13.781], [4.674, 5.354, 21.77], [1.864, 7.081, 18.192], [4.758, 1.783, 21.892], [4.38, 8.676, 19.604], [3.434, 8.722, 23.249], [1.124, 3.495, 22.122], [0.683, 1.733, 16.12], [1.946, 8.749, 21.835], [0.835, 10.445, 22.204], [0.635, 7.011, 20.032], [3.486, 1.536, 23.501], [9.542, 1.687, 19.622], [5.429, 1.353, 17.875], [8.856, 8.514, 23.406], [-0.397, 6.925, 23.71], [4.669, 8.769, 21.644], [2.024, 5.287, 21.894], [8.086, 1.662, 18.165], [5.011, 2.226, 24.509], [4.585, 5.327, 19.762], [8.658, 3.549, 19.748], [7.881, 3.445, 24.21], [6.16, 6.814, 22.311], [9.696, 5.339, 19.511], [7.269, 1.355, 22.78], [8.255, 5.386, 17.969], [3.553, 5.423, 23.403], [5.25, 1.946, 15.662], [5.968, 6.99, 20.205], [1.943, 10.472, 11.942], [5.906, 10.655, 20.084], [2.71, 3.5, 23.572], [0.558, 10.444, 20.152], [9.361, 0.998, 15.548], [0.722, 3.377, 19.835], [4.782, 7.252, 23.685], [1.964, 1.631, 21.98], [0.917, 6.949, 22.14], [7.011, 10.435, 18.233], [2.916, 4.462, 19.137], [5.242, 4.778, 24.189], [2.943, 5.766, 16.712], [9.656, 8.769, 19.638], [1.541, 6.201, 9.299], [7.138, 7.121, 18.286], [6.071, 3.292, 23.27], [1.336, 7.481, 16.154], [6.501, 9.034, 11.888], [1.529, 10.486, 16.399], [5.835, 8.74, 18.278], [9.812, 3.452, 15.572], [7.351, 1.088, 12.596], [4.575, 5.033, 12.622], [9.814, 10.883, 12.063], [7.014, 3.568, 18.105], [6.263, 8.816, 14.854], [0.732, 5.327, 15.644], [10.18, 8.686, 15.781], [7.218, 2.731, 15.879], [3.355, 6.943, 19.63], [4.95, 3.542, 16.907], [3.158, 2.345, 12.326], [9.683, 6.697, 15.258], [6.381, 10.41, 16.124], [0.498, 8.759, 18.159], [8.879, 8.809, 11.923], [6.584, 5.394, 12.449], [5.686, 5.66, 18.087], [0.417, 5.603, 17.919], [4.783, 5.409, 15.944]]}, "run_times": ["melt and quench of 2 cells with the learned potential PET-MAD, 64 runs (168 atoms): 2,161 to 6,933 s each on 4 vCPUs (AMD EPYC, Intel Xeon).", "r²SCAN relaxation, 127 runs (168 atoms): 713 to 6,654 s each on 16 vCPUs (AMD EPYC, Intel Xeon).", "HSE06 single point, 4 runs (168 atoms): 959 to 1,657 s each on 16 vCPUs (AMD EPYC, Intel Xeon).", "r²SCAN relaxation, with no result as it passed its time limit: 21,604 s on 16 vCPUs (Intel Xeon)."]}